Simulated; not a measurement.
{"formula": "VAu2", "space_group": "Immm", "property": "relaxed structure and ground state", "method": {"name": "vdW-DF-cx", "program": "VASP 6.6.1", "in_general": "The crystal is relaxed with density functional theory in VASP, a plane-wave PAW code, using vdW-DF-cx, a nonlocal van der Waals functional, with spin. DFT starts from a learned potential's guess (PET-MAD or PET-OMat) where that lies near the starting structure, and from the starting structure too where the guess goes far. A few collinear magnetic orders are tried wherever a moment survives, and the relaxation keeps the starting symmetry unless such an order lowers it. All this is at 0 K, for perfectly ordered crystals, without zero-point energy, spin–orbit coupling or a Hubbard U. VASP gives the energies, forces and stresses, and our own optimiser moves the atoms and the cell, with the stress corrected for the finite cutoff.", "caveats": ["This functional's exchange is a GGA's, which makes a magnetic insulator's gap far too narrow, or closes it. In our test rev-vdW-DF2 gave NiCl₂ 1.0 eV, where HSE06 gave 4.2.", "It is sometimes given in Amm2, a subgroup of this structure's Cmcm."]}, "notes": ["This functional's exchange is a GGA's, which makes a magnetic insulator's gap far too narrow, or closes it. In our test rev-vdW-DF2 gave NiCl₂ 1.0 eV, where HSE06 gave 4.2."], "caution": "Some of these results are doubtful; see the notes after them.", "structure": {"cell": {"a": 3.025, "b": 3.775, "c": 8.41}, "sites": [["V", "2a", 0, 0, 0], ["Au", "4i", 0, 0, 0.3362]], "relaxed_in": "vdW-DF-cx", "starting_structure": "a measured one from the Crystallography Open Database", "before_relaxation": {"space_group": "Cmcm", "cell": {"a": 8.482, "b": 4.81, "c": 4.684}, "sites": [["V", "4c", 0, 0.22, 0.25], ["Au", "8g", 0.17, 0.72, 0.25]]}}, "values": {"volume_Å3_per_atom": 16.01, "density_g_per_cm3": 15.39, "formation_energy_eV_per_atom": -0.045, "band_gap_eV": 0.0, "magnetic_order": "antiferromagnetic", "net_spin_moment_μB_per_formula_unit": 0.0, "largest_atomic_spin_moment_μB": 1.79}, "measured": ["The calculation began from the structure of COD 1510476 (Zeitschrift für Metallkunde 53, 433, 1962)."], "notes_on_the_results": {"notes": ["Relaxed VAu₂: space group Immm, 3 atoms in the primitive cell, 16.01 Å³ per atom, 15.39 g/cm³", "The crystal began in space group Cmcm with 6 atoms in the primitive cell, and ended within 0.03 Å of this higher symmetry.", "Neighbours: V has 10 Au (8 at 2.78 and 2 at 2.83 Å) and 2 V at 3.02 Å [cuboctahedron]. Au has 7 Au (1 at 2.75, 4 at 2.82 and 2 at 3.02 Å) and 5 V (4 at 2.78 and 1 at 2.83 Å) [cuboctahedron].", "DFT ends in this structure both from the starting structure and from a learned potential's guess.", "Formation energy: −0.045 eV per atom, from bcc V (space group Im-3m) and fcc Au (space group Fm-3m).", "Magnetism: antiferromagnetic, with no net moment. Spins are opposed in all of the V–V pairs at 3.02 Å and in none at 3.78 Å. The spins form alternating (1 0 −1) layers, 2.8 Å apart. The moments within atomic spheres, whose radii are about 0.4 of each atom's shortest bond and so grow with it, are V ±1.79 μB.", "This is the lowest state found from 18 collinear starts. On one structure from earlier in the search, far from the final one, rougher runs with fewer k-points give the states these energies in meV per V, by the share of V–V pairs that are opposed: this order (half at 3.42 Å and 2/3 at 4.85 Å), −90; none at 3.42 Å and 2/3 at 4.85 Å, −88; half at 3.42 Å and 1/3 at 4.85 Å, −60; parallel, 0; all at 3.42 Å and 1/3 at 4.85 Å, +4.7. With each relaxed and with the full k-points, this state lies 109 meV per V below parallel spins. The list leaves out further states, from −71 up.", "By our own fit to the orders' energies, the couplings compete. So a non-collinear order, which this search leaves out, may be lower.", "Band gap (vdW-DF-cx): none, so it is a metal. The density of states at the Fermi level, averaged over about 0.1 eV, is 0.82 per eV per atom."], "on_the_method": {"caveats": ["By our own fit to the orders' energies, the couplings compete. So a non-collinear order, which this search leaves out, may be lower."]}}, "run_times": {"this_calculation": ["VASP, vdW-DF-cx single point, 26 runs: from 44 s (6 atoms, 60 k-points, spin-polarised, light settings) to 12 min (12 atoms, 128 k-points, spin-polarised, light settings) on 16 vCPUs, summing to 1.9 h.", "VASP, vdW-DF-cx single point (24 atoms, 84 k-points, spin-polarised, light settings): 14 min on 32 vCPUs (Intel Xeon).", "The learned potential PET-OMat, finite-difference Hessian to precondition DFT's relaxation, 6 runs: from 8 s (6 atoms) to 9 s (12 atoms) on 4 vCPUs, summing to 51 s.", "VASP, vdW-DF-cx relaxation, 6 runs (spin-polarised): from 7.2 min (6 atoms, 200 k-points, 4 steps) to 86 min (12 atoms, 96 k-points, 11 steps) on 16 vCPUs (AMD EPYC), summing to 3.5 h.", "VASP, vdW-DF-cx single point with band energies (6 atoms, 512 k-points, bands at 654 k-points, spin-polarised): 19 min on 16 vCPUs (AMD EPYC).", "Together these used 99 vCPU-hours."]}}